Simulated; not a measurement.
{"formula": "Rb2SOF4", "space_group": "Cmcm", "property": "refractive index and optical absorption", "method": {"name": "r²SCAN by independent particles, moved to HSE06's gap, without excitons, local fields, phonons or spin–orbit coupling", "program": "dft", "known_error": "In our tests on 54 crystals with direct gaps over 1.2 eV, it missed the refractive index measured below the gap by 3% on average, while Abbe numbers were about a quarter too high, and absorption near the edge was often only half the measured."}, "notes": ["Local fields, which are strong in a molecule or a molecular ion, would lower the index most along its bonds, and can halve the birefringence.", "The onsets share the error of HSE06's gap. In our tests on 19 crystals other than halides to which it gave over 6 eV, HSE06 missed the measured gap, mostly an edge of absorption, by 0.65 eV on average, and was usually too narrow.", "Coordinates of k are in the reciprocal axes of the conventional cell.", "The remaining notes are on the crystal's structure and ground state.", "The gap of a halide in r²SCAN is typically 25 to 35% too narrow, by our tests."], "structure": {"cell": {"a": 6.056, "b": 13.695, "c": 6.732}, "sites": [["Rb", "4c", 0, 0.0405, 0.25], ["Rb", "4c", 0, 0.7359, 0.25], ["S", "4c", 0, 0.376, 0.25], ["O", "4c", 0, 0.2706, 0.25], ["F", "16h", 0.2275, 0.3854, 0.051]], "relaxed_in": "r²SCAN", "starting_structure": "a calculated one, made by putting other elements into a structure from the Materials Project or the Crystallography Open Database and relaxing it with the learned potential PET-OMat"}, "values": {"refractive_index_at_long_wavelengths": 1.57, "electronic_permittivity": 2.46, "refractive_index_at_589_nm": 1.59, "refractive_index_at_589_nm_by_polarisation": {"along a": 1.63, "along b": 1.51, "along c": 1.62}, "birefringence_at_long_wavelengths": 0.109, "birefringence_at_589_nm": 0.119, "abbe_number": 47, "onset_of_direct_absorption_at_1_per_μm_eV": 6.6, "onset_above_band_gap_eV": 0.12, "onset_of_direct_absorption_at_10_per_μm_eV": 6.65, "direct_absorption_at_589_nm_per_μm": 0, "efficiency_of_an_ideal_solar_cell_0.5_μm_thick_by_direct_absorption_percent": 0.0}, "ground_state": {"method": "r²SCAN", "program": "dft", "energy_above_hull_meV_per_atom": 10, "magnetic_order": "none"}, "notes_on_the_results": {"notes": ["Every transition is moved up by 1.17 eV, which makes the least direct gap 6.56 eV, as in HSE06. The band gap in HSE06 is 6.48 eV, and without phonons nothing is absorbed between the two.", "The transition across r²SCAN's least direct gap, at a point near k = (0, 0, 0.18), is forbidden or nearly so: its Kane energy 2|p|²/m is under 0.01 eV. The first transition at that point whose mean Kane energy is 1 eV or more lies 0.18 eV higher. But absorption is strong just above that gap, so the transition across the least direct gap doesn't describe the edge.", "Some polarisation reaches 1 per μm at 6.59 eV, and each has done so by 7.69 eV. But they don't all reach it at once until 7.93 eV. By axis, it is first reached at 6.59 eV along a, 7.69 eV along b and 6.64 eV along c.", "Up to 14 eV, the mean ε₂, smoothed by 0.1 eV, has 5 peaks, of which the lowest in energy and the most prominent are 5.5 at 6.8 eV, 1.3 at 8.0 eV, 5.2 at 9.9 eV and 2.4 at 13.6 eV."]}, "run_times": {"this_property": ["HSE06 single point with band energies (16 atoms, 3×3×3 k-mesh, bands at 9 k-points): 9 s on 16 vCPUs (AMD EPYC).", "r²SCAN single point with independent-particle optics (16 atoms, 72 k-points, 36-point k-mesh for the optics, 114 bands, k·p interpolation between the k-points): 60 s on 4 vCPUs (Intel Xeon).", "r²SCAN single point with independent-particle optics (16 atoms, 72 k-points, 1 k-point for the optics, 34 empty bands): 25 s on 4 vCPUs (Intel Xeon).", "Together these used 8.1 vCPU-minutes."]}}